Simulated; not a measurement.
{"formula": "Y7Sc", "space_group": "Fm-3m", "property": "relaxed structure and formation energy", "method": {"name": "r²SCAN", "program": "dft", "known_error": "On alloys and other crystals with few anions or none in our tests, it missed measured formation enthalpies by 0.05 eV per atom and volumes by 1.5% on average. Its competing phases and elements may have used any of our builds. Put on one zero, their energies agreed within 0.13 meV per atom in nine of ten, but about one magnetic run in fifty ended in another state."}, "notes": ["A learned potential took the relaxation's first steps, and DFT finished it. No distortion of lower symmetry was looked for, except any that an order of spins or orbitals brings, so the crystal may be unstable against one.", "The hull is built from a list of measured and predicted phases of these elements, in the same method. Most of those were relaxed by a learned potential and then loosely by DFT, which in a few left the potential's cell as it was.", "In our tests the cohesive energies of 22 transition metals missed by 0.4 eV per atom on average, and a compound carries its elements' errors in proportion.", "The states at the Fermi level are averaged over about 0.1 eV.", "A label such as Y1 counts that element's sites, in the structure's order.", "The formation energy is relative to hcp Y (ferromagnetic in r²SCAN, unlike the real metal; the moments lower that metal by about 40 meV per Y atom) and hcp Sc (ferromagnetic in r²SCAN, unlike the real metal; the moments lower that metal by about 40 meV per Sc atom).", "Our list of phases has no other structure of this formula, so none was compared."], "caution": "Some of these results are doubtful; see the notes after them.", "structure": {"cell": {"a": 10.166}, "sites": [["Y", "4a", 0, 0, 0], ["Y", "24d", 0, 0.25, 0.25], ["Sc", "4b", 0.5, 0.5, 0.5]], "relaxed_in": "r²SCAN", "before_relaxation": {"source": "a calculated one from the Alexandria database", "space_group": "Fm-3m", "cell": {"a": 9.995}, "sites": [["Y", "4a", 0, 0, 0], ["Y", "24d", 0, 0.25, 0.25], ["Sc", "4b", 0.5, 0.5, 0.5]]}}, "values": {"formation_energy_eV_per_atom": 0.076, "energy_above_hull_meV_per_atom": 76, "cohesive_energy_eV_per_atom": 4.03, "band_gap_eV": 0.0, "states_at_fermi_level_per_eV_per_atom": 1.3, "unenhanced_sommerfeld_coefficient_mJ_per_K2_per_mol_of_atoms": 3.05, "density_g_per_cm3": 4.22, "volume_Å3_per_atom": 32.83, "magnetic_order": "antiferromagnetic", "kind_of_order_is_decided_in_this_method": true, "net_moment_μB_per_formula_unit": 0.0, "dimensions_of_bonding": 3, "is_polar": false, "nearest_neighbours_Å": {"Y–Sc": 3.59, "Y–Y": 3.59}, "neighbours": {"Y1": "12 Y at 3.59 Å [cuboctahedron]", "Y2": "10 Y at 3.59 Å and 2 Sc at 3.59 Å [cuboctahedron]", "Sc": "12 Y at 3.59 Å [cuboctahedron]"}, "lowest_mixture_of_other_formulas": [{"formula": "Y", "share_of_atoms": 0.875}, {"formula": "Sc", "share_of_atoms": 0.125}], "energy_above_that_mixture_meV_per_atom": 76}, "notes_on_the_results": {"notes": ["The relaxed crystal is itself among the listed phases, one from Alexandria.", "Only some starts reach its moments, and DFT often gives such a metal moments that the real one lacks, so this one's may not be real.", "In its magnetic order, a distortion strains the crystal by up to 0.2%, which is averaged out in the structure that is given."]}, "run_times": {"relaxation_and_ground_state": ["The learned potential PET-MAD, first guess at the structure, which DFT may not use (8 atoms): 10 s on 4 vCPUs (AMD EPYC).", "r²SCAN single point, 14 runs: from 7 s (8 atoms, 6×6×6 k-mesh, light settings) to 27 s (8 atoms, 4×4×4 k-mesh, spin-polarised) on 4 vCPUs, summing to 3.9 min.", "r²SCAN single point, 3 runs (16 atoms, spin-polarised): from 20 s (108 k-points, light settings) to 39 s (196 k-points) on 16 vCPUs (AMD EPYC), summing to 82 s.", "r²SCAN relaxation, 2 runs (8 atoms, 6×6×6 k-mesh, 4 steps): 9 to 11 s each on 4 vCPUs.", "r²SCAN relaxation (16 atoms, 108 k-points, spin-polarised, 5 steps): 49 s on 16 vCPUs (AMD EPYC).", "r²SCAN single point with band energies (16 atoms, 196 k-points, bands at 68 k-points, spin-polarised): 60 s on 16 vCPUs (AMD EPYC).", "Together these used 68 vCPU-minutes."]}}